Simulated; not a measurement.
{"formula": "Y4SbPSe2", "space_group": "P2/m", "property": "Mössbauer parameters", "of": {"nucleus": "121Sb"}, "method": {"name": "r²SCAN+rVV10", "program": "dft", "known_error": "In our tests its isomer shifts missed 16 measured ones by 0.5 mm/s on average, and its quadrupole couplings missed 83 measured ones of various elements, three of them Sb's, by 10% in the median."}, "notes": ["The parameters are for atoms at rest. Velocities are for the γ ray of 37.13 keV. The coupling is eQVzz, for the ground level's tabulated quadrupole moment Q of −543 mb (Stone, IAEA, INDC(NDS)-0833, 2021).", "The isomer shift is against InSb, from the density at the nucleus by a straight line that is fitted to the measured shifts of 16 sites. In our tests that line put InSb itself at +0.47 mm/s, and not at zero. How well it ranks similar crystals hasn't been tested.", "Spin–orbit coupling is left out, which can move the gradients at and beside Sb. In our tests it moved some heavy elements' by next to nothing, and Bi's in Bi₂Se₃ by over half."], "caution": "Some of these results are doubtful; see the notes after them.", "structure": {"cell": {"a": 7.128, "b": 4.119, "c": 7.206, "beta": 109.37}, "sites": [["Y", "2m", 0.2375, 0, 0.7304], ["Y", "2n", 0.2485, 0.5, 0.2669], ["Sb", "1a", 0, 0, 0], ["P", "1f", 0, 0.5, 0.5], ["Se", "1e", 0.5, 0.5, 0], ["Se", "1g", 0.5, 0, 0.5]], "relaxed_in": "r²SCAN+rVV10", "starting_structure": "a calculated one from the Alexandria database"}, "values": {"sites": {"Sb": {"isomer_shift_mm_per_s": 1.67, "quadrupole_coupling_mm_per_s": -0.58, "Vzz_1e21_V_per_m2": 1.32, "asymmetry": 0.03, "Vzz_axis": "at 46° to its shortest bond (to Y)"}}}, "ground_state": {"method": "r²SCAN+rVV10", "program": "dft", "energy_above_hull_meV_per_atom": 39, "magnetic_order": "none"}, "notes_on_the_results": {"notes": ["At Sb, a coarser mesh of k-points changes the quadrupole coupling by 0.09 mm/s.", "By Löwdin's projections, Sb's valence shell holds 1.47 s and 3.98 p electrons, of which the p orbital along the axis of Vzz holds 1.33 electrons, and the two across it 1.32 each on average. These counts move charge from anions to cations, so they compare only between sites with like neighbours, and to about 0.03 electron. In our tests an imbalance of under 0.2 electron followed the gradient poorly. In a few test crystals an s electron was worth about −19 mm/s of shift, and a p electron +1."]}, "run_times": {"this_property": ["r²SCAN+rVV10 single point with electric field gradients, 2 runs (8 atoms): 19 s (972 k-points) and 33 s (1,920 k-points) on 16 vCPUs (AMD EPYC).", "r²SCAN+rVV10 single point (8 atoms, 420 k-points): 16 s on 16 vCPUs (AMD EPYC).", "Together these used 18 vCPU-minutes."]}}